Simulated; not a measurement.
{"formula": "In7GaP8", "space_group": "F-43m", "property": "core-level binding energy in X-ray photoemission", "of": {"line": "Ga 2p3/2"}, "method": {"name": "HSE06 without the valence electrons' spin–orbit coupling, with a core electron taken out of one atom in a supercell of 64 atoms, and the valence electrons relaxed (ΔSCF)", "program": "dft", "known_error": "In our tests without moments, this calculation in HSE06 put 15 measured lines of elements past Ti too low by 0.4 to 2.8 eV, so only differences between one element's crystals should be set against measurements."}, "notes": ["The hole leaves the supercell charged. The DFT code adds 0.18 eV for its periodic images, with the electrons' permittivity of 9.7 that it gives in r²SCAN.", "Counted from the valence band's top, an energy tells as much of that top as of the atom's charge, and a spectrum that is counted from the Fermi level would lie higher.", "The energies are the calculation's own, with no measured line to set their scale. In the supercell, the DFT code's search for a lower state of the electrons was off. Satellites, vibrations and surfaces are left out."], "caution": "The crystal's structure or ground state is in some doubt; see the notes after the results.", "values": {"binding_energy_from_the_valence_band_top_eV": 1113.64, "counted_from": "the valence band's top"}, "structure": {"cell": {"a": 11.661}, "sites": [["In", "4a", 0, 0, 0], ["In", "24g", 0.0004, 0.25, 0.25], ["Ga", "4b", 0.5, 0.5, 0.5], ["P", "16e", 0.3804, 0.3804, 0.3804], ["P", "16e", 0.875, 0.875, 0.875]], "relaxed_in": "r²SCAN+rVV10", "starting_structure": "an ordered model of a disordered alloy, made by putting other elements into a structure from the Materials Project or the Crystallography Open Database and relaxing it with the learned potential PET-OMat"}, "ground_state": {"method": "r²SCAN+rVV10", "program": "dft", "energy_above_hull_meV_per_atom": 14, "magnetic_order": "none"}, "notes_on_the_results": {"notes": ["The same calculation in plain r²SCAN gives 1119.28 eV. Part of that difference is the core's own, and alike in all of the element's crystals.", "The remaining notes are on the crystal's structure and ground state.", "At its size, the gap in r²SCAN+rVV10 is typically 20 to 40% too narrow, by our tests, and can be under half the real one."]}, "run_times": {"this_property": ["HSE06 single point (16 atoms, 16 k-points): 20 s on 16 vCPUs (AMD EPYC).", "r²SCAN DFPT permittivity and Born charges with their ground state (16 atoms, 5×5×5 k-mesh, 7×7×7 k-mesh for the density and further k-points of its own for the field's response): 98 s on 16 vCPUs (AMD EPYC).", "pydefect, image-charge correction: 2 s on 4 vCPUs (AMD EPYC).", "HSE06 ΔSCF core-level binding energy from a ground state and a spin-polarised core-hole run (64 atoms, 4 k-points): 10 min on 32 vCPUs (AMD EPYC).", "r²SCAN+rVV10 single point (16 atoms, 16 k-points): 9 s on 4 vCPUs (AMD EPYC).", "r²SCAN single point (16 atoms, 16 k-points): 7 s on 4 vCPUs (AMD EPYC).", "r²SCAN ΔSCF core-level binding energy from a ground state and a spin-polarised core-hole run (64 atoms, 4 k-points): 41 s on 16 vCPUs (AMD EPYC).", "Together these used 6.2 vCPU-hours."]}}